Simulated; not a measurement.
{"formula": "C14H13AgN2O10", "space_group": "P-1", "property": "orbital make-up of the electronic states", "method": {"name": "r²SCAN+rVV10, with Löwdin's projections of the states", "program": "our DFT code", "known_error": "In our tests on 61 crystals, our DFT code and VASP agreed within 0.05 eV on a centre and 1 point on a share nine times in ten, but another choice of orbitals often changes a share by 10 to 60% of itself, and typically moves a centre by 0.1 eV, or by 0.3 for an early metal's d and 0.7 for a metal's p."}, "notes": ["Our DFT code projects the states on free atoms' orbitals, made orthogonal by Löwdin's method, and our own script averages over energy, so counts and shares are approximate.", "A shell's centre is the mean energy of the middle 80% of its filled states, over all its element's atoms, and its marks are the means around their 10% and 90% points. Its count includes its share of the bonds, so a formally empty shell has one too.", "What a shell has below the lowest energy that is counted, as in the 2s bands of N, O and F, is left out, so its count can be short.", "Energies are from the valence-band top, and states are counted down to −12 eV. A shell may have gaps between its marks, so its centre is a mean and needn't be a level. Weight in a distant band can pull a mark far out, and the centre too.", "The shares of the highest filled and the lowest empty state are means over any states that are degenerate with them. Those within 0.3 eV can differ, since a flatter band nearby can outweigh that state.", "The rest of the states lies in shells that aren't named, such as most elements' outer s, or in no orbital, as between the atoms. Most metals' empty p shells aren't projected on, so their neighbours' counts and shares take in part of that weight.", "The remaining notes are on the crystal's structure and ground state.", "r²SCAN+rVV10 puts Cu's and Ag's filled d levels too high, so such a compound's gap is typically 0.6 to 1.1 eV too narrow, and can close."], "caution": "The crystal's structure or ground state is in some doubt; see the notes after the results.", "values": {"filled_shells": {"Ag 4d": {"electrons_per_atom": 9.9, "centre_eV": -1.33, "lower_mark_eV": -3.0, "upper_mark_eV": -0.2}, "C 2p": {"electrons_per_atom": 2.3, "centre_eV": -5.55, "lower_mark_eV": -9.1, "upper_mark_eV": -2.0}, "O 2p": {"electrons_per_atom": 4.7, "centre_eV": -4.39, "lower_mark_eV": -8.5, "upper_mark_eV": -1.9}, "N 2p": {"electrons_per_atom": 3.4, "centre_eV": -4.79, "lower_mark_eV": -9.3, "upper_mark_eV": -1.7}, "H 1s": {"electrons_per_atom": 0.5, "centre_eV": -6.98, "lower_mark_eV": -10.0, "upper_mark_eV": -4.0}}, "shares_within_0.3_eV_of_the_valence_band_top_percent": {"Ag 4d": 61, "N 2p": 15, "O 2p": 10, "C 2p": 4, "H 1s": 1, "the rest": 9}, "shares_within_0.3_eV_of_the_conduction_band_bottom_percent": {"C 2p": 61, "N 2p": 19, "O 2p": 15, "Ag 4d": 1, "the rest": 4}, "shares_of_the_highest_filled_state_percent": {"Ag 4d": 60, "N 2p": 15, "O 2p": 11, "C 2p": 4, "H 1s": 1, "the rest": 9}, "shares_of_the_lowest_empty_state_percent": {"C 2p": 51, "N 2p": 28, "O 2p": 15, "Ag 4d": 1, "the rest": 4}}, "structure": {"cell": {"a": 6.496, "b": 8.171, "c": 15.028, "alpha": 95.62, "beta": 101.7, "gamma": 101.66}, "sites": [["Ag", "2i", 0.0384, 0.3491, 0.751], ["C", "2i", 0.0653, 0.7352, 0.5571], ["C", "2i", 0.0764, 0.6997, 0.466], ["C", "2i", 0.0874, 0.2203, 0.9457], ["C", "2i", 0.0953, 0.1894, 0.4225], ["C", "2i", 0.1895, 0.4063, 0.9671], ["C", "2i", 0.2097, 0.1817, 0.5835], ["C", "2i", 0.2357, 0.147, 0.4944], ["C", "2i", 0.2334, 0.7615, 0.8377], ["C", "2i", 0.248, 0.614, 0.4438], ["C", "2i", 0.2543, 0.6635, 0.9167], ["C", "2i", 0.2828, 0.4786, 0.0577], ["C", "2i", 0.3395, 0.1166, 0.6604], ["C", "2i", 0.3479, 0.7461, 0.0057], ["C", "2i", 0.3641, 0.6515, 0.0774], ["O", "2i", 0.0164, 0.8414, 0.1332], ["O", "2i", 0.1116, 0.1406, 0.0149], ["O", "2i", 0.1513, 0.6963, 0.7586], ["O", "2i", 0.2651, 0.5881, 0.3632], ["O", "2i", 0.2984, 0.1253, 0.7371], ["O", "2i", 0.3028, 0.0881, 0.2489], ["O", "2i", 0.3134, 0.9247, 0.8635], ["O", "2i", 0.3657, 0.5749, 0.514], ["O", "2i", 0.4651, 0.4169, 0.2601], ["O", "2i", 0.4859, 0.0458, 0.637], ["N", "2i", 0.059, 0.2602, 0.6037], ["N", "2i", 0.1769, 0.4961, 0.8972], ["H", "1a", 0, 0, 0], ["H", "1h", 0.5, 0.5, 0.5], ["H", "2i", 0.1096, 0.1629, 0.3523], ["H", "2i", 0.181, 0.7027, 0.6107], ["H", "2i", 0.2019, 0.0243, 0.1932], ["H", "2i", 0.2904, 0.4005, 0.1116], ["H", "2i", 0.3024, 0.988, 0.8097], ["H", "2i", 0.3614, 0.085, 0.482], ["H", "2i", 0.3547, 0.2086, 0.2443], ["H", "2i", 0.4093, 0.4776, 0.3063], ["H", "2i", 0.4049, 0.8818, 0.0179], ["H", "2i", 0.4379, 0.7111, 0.1474], ["H", "2i", 0.381, 0.5661, 0.7166], ["H", "2i", 0.4296, 1.0071, 0.3094]], "relaxed_in": "r²SCAN+rVV10", "starting_structure": "a measured one from the Crystallography Open Database"}, "ground_state": {"method": "r²SCAN+rVV10", "program": "our DFT code", "energy_above_hull_meV_per_atom": 177, "magnetic_order": "none"}, "notes_on_the_results": {"notes": ["The remaining notes are on the crystal's structure and ground state.", "Its volume ends 7% smaller and its cell's a ends 6% shorter than in the measured structure from which it began. The calculation leaves out thermal and zero-point expansion."]}, "run_times": {"this_property": ["Our DFT code, r²SCAN+rVV10 single point with density of states (80 atoms, 48 k-points, 252-point k-mesh for the density of states): 4.5 min on 16 vCPUs (AMD EPYC)."]}}